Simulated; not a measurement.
{"formula": "Fe5CoRh2", "space_group": "I4/mmm", "property": "magnetic ground state among collinear orders", "method": {"name": "r²SCAN", "program": "our DFT code", "known_error": "On metals of V to Ni other than oxides and halides in our tests, it told rightly whether a magnet has a net moment or is an antiferromagnet in 82 of 96, made strong magnets' net moments 14% too large on average, and gave moments to 13 of 22 that have no magnetic order. Its competing phases and elements may have used any of our builds. Put on one zero, their energies agreed within 0.13 meV per atom in nine of ten, but about one magnetic run in fifty ended in another state."}, "notes": ["The moments are spins alone, and a site's is that within a sphere whose radius is about 0.4 of its atom's shortest bond.", "A label such as Fe1 counts that element's sites, in the structure's order.", "The polarisation is averaged over about 0.1 eV.", "Moments that are too large can reverse the polarisation's sign, as they do in iron.", "r²SCAN puts the magnetic metals Cr, Fe and Co too low in energy beside many of their compounds, so one that has been made can seem unstable, most of all where that element is among its competing phases.", "In our tests r²SCAN made most magnetic metals' net moments too large, a few by over half. A weak moment can be several times too large, and even a large one may not be real."], "caution": "Some of these results are doubtful; see the notes after them.", "structure": {"cell": {"a": 4.124, "c": 11.74}, "sites": [["Fe", "2a", 0, 0, 0], ["Fe", "8g", 0, 0.5, 0.1186], ["Co", "2b", 0, 0, 0.5], ["Rh", "4e", 0, 0, 0.2507]], "relaxed_in": "r²SCAN", "starting_structure": "a calculated one from the Alexandria database"}, "values": {"magnetic_order": "ferromagnetic", "kind_of_order_is_decided_in_this_method": true, "net_moment_μB_per_formula_unit": 18.68, "magnetisation_T": 2.18, "site_moments_μB": {"Fe1": 2.67, "Fe2": 3.22, "Co": 1.98, "Rh": 0.98}, "spin_polarisation_at_fermi_level_percent": 1, "list_of_orders": [{"order": "parallel spins", "energy_meV_per_magnetic_atom": 0}, {"order": "spins opposed in none of the Fe1–Fe2 pairs at 2.49 Å, none of the Co–Fe2 pairs at 2.49 Å, all of the Fe2–Fe2 pairs at 3.09 Å and all of the Co–Fe1 pairs at 5.87 Å", "energy_meV_per_magnetic_atom": 89}, {"order": "Co opposed to Fe (spins opposed in none of the Fe1–Fe2 pairs at 2.49 Å, all of the Co–Fe2 pairs at 2.49 Å, none of the Fe2–Fe2 pairs at 3.09 Å and all of the Co–Fe1 pairs at 5.87 Å)", "energy_meV_per_magnetic_atom": 281}, {"order": "spins opposed in all of the Fe1–Fe2 pairs at 2.49 Å, none of the Co–Fe2 pairs at 2.49 Å, none of the Fe2–Fe2 pairs at 3.09 Å and all of the Co–Fe1 pairs at 5.87 Å", "energy_meV_per_magnetic_atom": 309}]}, "ground_state": {"method": "r²SCAN", "program": "our DFT code", "energy_above_hull_meV_per_atom": 2}, "repeats": [{"of": "relaxation and ground state", "report": ["VASP relaxed Fe₅CoRh₂ again in r²SCAN, from our DFT code's structure but with its own starting spins, with VASP's own PAW files and energies of the elements. Our DFT code's values are in brackets.", "It has space group I4/mmm, with a = 4.122 Å (4.124 Å), c = 11.736 Å (11.740 Å), and no atom shifted by more than 0.001 Å within the cell.", "Formation energy: −0.200 eV per atom (−0.201).", "Volume: 12.47 Å³ per atom (12.48).", "Gap: 0.00 eV (0.00).", "Net moment: 18.75 μB per formula unit (18.68).", "Largest site moment: 3.22 μB (3.22).", "Magnetism: ferromagnetic, with a net moment of 18.75 μB per formula unit (μ₀M = 2.191 T). The moments within atomic spheres, whose radii are about 0.4 of each atom's shortest bond and so grow with it, are Fe1 2.68, Fe2 3.22, Co 1.98, Rh 0.99 μB.", "This is the lowest state found from 22 collinear starts. On the structure relaxed from parallel spins, rougher runs with fewer k-points give the states these energies in meV per Fe or Co atom, by the share of pairs that are opposed: parallel, 0; none of Fe1–Fe2 at 2.48 Å, all of Fe2–Fe2 at 3.09 Å and all of Co–Fe1 at 5.87 Å, +95; half of Fe1–Fe2 at 2.48 Å, none of Fe2–Fe2 at 3.09 Å and none of Co–Fe1 at 5.87 Å (1.5 μB on Co), +298; all of Fe1–Fe2 at 2.48 Å, none of Fe2–Fe2 at 3.09 Å and all of Co–Fe1 at 5.87 Å, +310. With each relaxed and with the full k-points, the best other state lies 87 meV per Fe or Co atom higher. The list leaves out further states, from +327 up."], "run_times": {"this_calculation": ["VASP, r²SCAN single point, 10 runs (8 atoms, light settings): from 3.8 min (75 k-points, spin-polarised) to 15 min (400 k-points, spin-polarised) on 4 vCPUs, summing to 83 min.", "VASP, r²SCAN single point, 16 runs (spin-polarised): from 8.9 min (8 atoms, 400 k-points, light settings) to 3.7 h (16 atoms, 200 k-points, light settings) on 16 vCPUs, summing to 19 h.", "The learned potential PET-OMat, finite-difference Hessian to precondition DFT's relaxation, 5 runs: from 9 s to 12 s (both of those: 8 atoms) on 4 vCPUs, summing to 49 s.", "VASP, r²SCAN relaxation, 4 runs (spin-polarised): from 9.3 min (8 atoms, 200 k-points, 2 steps) to 3.3 h (16 atoms, 256 k-points, 2 steps) on 16 vCPUs (AMD EPYC), summing to 5.7 h.", "VASP, r²SCAN relaxation (16 atoms, 96 k-points, spin-polarised, 6 steps): 2.2 h on 32 vCPUs (AMD EPYC).", "VASP, r²SCAN single point with band energies (8 atoms, 512 k-points, bands at 128 k-points, spin-polarised): 18 min on 16 vCPUs (AMD EPYC).", "Together these used 476 vCPU-hours."]}}], "notes_on_the_results": {"notes": ["By their coarse meshes of k-points, the list's energies can be several meV off.", "This is the lowest state found from 22 collinear starts. The list's distances and energies, per Fe or Co atom, are from rougher runs with fewer k-points, on the structure relaxed from parallel spins. With the two compared states relaxed and with the full k-points, the best other state lies 89 meV per Fe or Co atom higher. The list leaves out further states, from +299 up.", "The ground state leaves out spin–orbit coupling, which is strong on Rh, and can change or remove the moments, and with them the order and any gap."]}}